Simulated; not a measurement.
{"formula": "ZnPdF6", "space_group": "R-3", "property": "point defect", "of": {"defect": "Cl on F's site"}, "method": {"name": "HSE06 supercell at one k-point, with the atoms held where r²SCAN left them after a search in PBEsol, and corrected for its size", "program": "VASP 6.6.1, with our DFT code for the band gap and the permittivities, and pydefect 0.10.1 for the correction"}, "notes": ["Charges from +2 to −2 were calculated, in a supercell of 64 atoms whose images lie 9.9 Å apart. There, at one mean-value k-point, away from Γ, VASP relaxed 15 defect structures with PBEsol, and then, with r²SCAN, the best at each charge that the defect held. A relaxation stops, often at its first step in the second functional, once it is predicted to gain under 4 meV more in the first or 8 meV in the second, and that gain is counted. One that runs out of steps may have up to 50 meV left. The size correction (after Kumagai and Oba) uses a static permittivity of 6.0 to 7.0 by axis.", "An electron that might trap itself beside it wasn't sought. Only the nearest neighbours are listed, so longer bonds may be left out.", "In such a compound of Pd, HSE06's gap may be too wide as well as too narrow, and the levels' depths err with it.", "The remaining notes are on the crystal's structure and ground state.", "In our tests on compounds of Rh, Ir, Pd, Pt or Au with oxygen or a halogen, the gap in r²SCAN was typically 30 to 50% narrower than HSE06's, which may itself be too wide."], "structure": {"cell": {"a": 4.954, "c": 13.646}, "sites": [["Zn", "3a", 0, 0, 0], ["Pd", "3b", 0, 0, 0.5], ["F", "18f", 0.0102, 0.3594, 0.2485]], "relaxed_in": "r²SCAN", "starting_structure": "a measured one from the Crystallography Open Database"}, "values": {"host_band_gap_eV": 3.87, "stable_charges": [1, 0], "transition_levels": [{"charges": "+1/0", "above_valence_band_eV": 0.87, "below_conduction_band_eV": 3.0}]}, "ground_state": {"method": "r²SCAN", "program": "our DFT code", "energy_above_hull_meV_per_atom": 0, "magnetic_order": "none"}, "notes_on_the_results": {"notes": ["VASP then ran HSE06 on three of the defect's structures and on the perfect cell, with the atoms held. Those are the states that were stable in r²SCAN or might become so, and the hybrid hasn't tested any other charge. The valence-band top is the perfect cell's highest level, moved by r²SCAN's step from its k-point to the true top, and the gap of 3.9 eV is HSE06's by our DFT code.", "As the Fermi level rises through the gap, the defect's charge goes from +1 to 0. (+1/0) lies 0.87 eV above the valence-band top and 3.00 eV below the conduction-band bottom. No negative state was found to be stable in the gap.", "Counting from the valence-band top, the study from r²SCAN's energies, in the same gap, has (+1/0) at 1.24 eV.", "At a charge of 0, it has 1 Pd at 2.20 Å and 1 Zn at 2.28 Å, where F had 1 Pd at 1.92 Å and 1 Zn at 2.01 Å, and lies 0.3 Å off the site. At a charge of +1, with one unpaired electron and 67% of the atoms' spin on one Cl, it has 1 Pd at 2.20 Å, 1 Zn at 2.48 Å and 1 F at 2.66 Å, where F had 1 Pd at 1.92 Å and 1 Zn at 2.01 Å, and lies 0.4 Å off the site."], "on_the_method": {"known_error": "This sort of defect wasn't checked systematically, but donors' levels deeper than 0.1 eV were 0.3 eV from measured ones on average, and anion vacancies' 0.5 eV."}}, "run_times": {"this_property": ["Our DFT code, r²SCAN single point (8 atoms, 100 k-points): 5 s on 4 vCPUs (AMD EPYC).", "Our DFT code, HSE06 single point with band energies (8 atoms, 100 k-points, bands at 1 k-point): 22 s on 16 vCPUs (AMD EPYC).", "Our DFT code, r²SCAN single point with band energies (8 atoms, 6×6×6 k-mesh, bands at 4 k-points): 6 s on 4 vCPUs (AMD EPYC).", "Our DFT code, r²SCAN DFPT Γ-point phonons, permittivity and Born charges with their ground state (8 atoms, 196 k-points, further k-points of its own for the field's response): 17 s on 16 vCPUs (AMD EPYC).", "pydefect, finite-size charge corrections, 20 runs: 2 to 4 s each on 4 vCPUs, summing to 54 s.", "Its runs, timed or not, include those on the perfect crystal, and the semilocal search for the defect's structures."]}}